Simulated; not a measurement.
{"material": "amorphous SiO₂/largely crystalline HfO₂ with an oxide layer of 50% Ge and 50% Ti", "family": "dipole layers between amorphous silica and largely crystalline hafnia", "design": {"dopant": "Ge", "codopant": "Ti", "share": 50}, "added_cations_1e14_per_cm2": {"Ge": 3.63, "Ti": 3.63}, "method": "Learned potentials made this structure. NEP89 quenched the two films, and PET-MAD relaxed them, and then, with every mass set to 25 u, melted the middle of the stack at 5000 K, held it at 3200 K for 4.5 ps, cooled it to 1400 K in 9 ps and then to 100 K, and relaxed it. r²SCAN at 500 eV (PAW, Γ point, dipole correction) then relaxed it for up to 12 steps, towards 0.12 eV/Å. Atoms tagged 0 stayed where the potentials put them, and those tagged 2 moved as one body. The undoped stacks' and crystalline oxides' values were calculated beforehand in the DFT code, with the same PAW files. A threshold shift is the vacuum step of a blank, which is the same stack with a layer of HfO₂, less this stack's.", "check_against_measurements": "This method missed its check: for six elements, differences between mean shifts were 0.32 V off, where 0.25 was allowed and predicting no change gives 0.44. That supports a large change's direction, and not its size. The other quantities are unchecked. No measured shift was compared for Ge. Measured with Ti alone, in other stacks: about +0.25 V for 1 nm of its oxide (Maeng et al., Applied Physics Letters 96, 082905, 2010).", "limits": "There is no silicon channel, gate metal or fixed charge, and the layer was put at the interface by hand. The potentials have no explicit long-range electrostatics. PET-MAD's energies favour large dipoles more than r²SCAN's do, so it probably exaggerates differences between layers. The slab's free faces can set its gap. The melt's height is fixed by an assumed volume for each oxide, which the added thickness mostly repeats.", "note": "This is one small glass. Its step scatters from glass to glass by 0.6 to 1.2 V, depending on the layer, so only the mean of many is a prediction. A state's shares are as the DFT code divides it among the atoms, and another division would give other shares.", "zero_of_the_shifts": "The blank only adds HfO₂ to HfO₂, which should shift nothing, yet its vacuum step lies 0.26 ± 0.05 V from that of the stack with no layer, for an unknown cause. So the zero of these shifts is unsure by about that much, and those from the blank were mostly more negative than the measured ones. This layer's mean shift is negative from the blank and positive from the stack with no layer, so the calculation doesn't show which way it moves a threshold.", "threshold_shift_of_all_cells_V": {"mean": -0.12, "standard_error": 0.07, "cells": 124, "mean_from_the_stack_with_no_layer": 0.134}, "r2SCAN": {"vacuum_step_hafnia_less_silica_eV": -2.451, "slab_gap_eV": 2.282, "highest_filled_state_shares": {"O": 0.96, "Si": 0.04, "Hf": 0.0, "Ge": 0.0, "Ti": 0.0}, "lowest_empty_state_shares": {"O": 0.19, "Si": 0.0, "Hf": 0.01, "Ge": 0.01, "Ti": 0.79}, "threshold_shift_V": 0.881, "largest_force_left_eV_per_angstrom": 0.08, "dopants": {"Ge": {"effective_coordination_number": 4.09, "oxygen_bond_angstrom": 1.766, "share_of_its_oxygens_on_Si": 0.47, "share_of_its_oxygens_on_Hf": 0.41}, "Ti": {"effective_coordination_number": 3.98, "oxygen_bond_angstrom": 1.855, "share_of_its_oxygens_on_Si": 0.29, "share_of_its_oxygens_on_Hf": 0.5}}, "Si_O_Si_bridges": 42, "oxygens_on_one_Si": 13, "O_O_bonds": 0}, "structure_from_the_learned_potentials": {"cell_angstrom": [10.5, 10.5, 29.0], "elements": "O Si Si O O Si Si O O Si O O O O O O Si Si O O O O O Si O O O O O Si O O Si Si Si O O O O O Si O Si O O Si O Si O O O O O O Si Si Si O Si O Si O O O O O Si Si Si O O O O O O O Hf O O Hf Hf O Hf O Hf O O Hf O O O Hf O O Hf O Hf O O Hf O O O O Hf O O O Hf Hf O O O Hf O Hf O Hf O O O Hf O Hf O Hf O O O Hf O O Hf O O Hf O Hf O O O Hf O O O O Ge O Ti O O Ge Ti O Ge O Ge O O O Ti O O O O Ti O O", "tags": "011101101001001000001100111100000101100011010011010001100011010011011000122121121211212112122221111211222212211222212111211221121211122122112122111111111111111111111111", "positions_angstrom": [[3.617, 1.126, 7.491], [2.459, 1.53, 11.588], [9.912, 1.024, 11.626], [8.485, 1.158, 10.613], [2.63, 7.328, 5.665], [6.721, 7.003, 11.7], [5.426, 4.119, 14.41], [6.095, 4.151, 5.902], [7.201, 7.257, 13.214], [1.507, 3.139, 6.287], [9.418, 0.23, 6.118], [3.118, 8.673, 10.094], [2.141, 4.634, 6.048], [0.182, 6.115, 6.11], [6.224, 3.17, 10.363], [10.441, 2.784, 5.955], [6.279, 2.517, 6.092], [1.749, 6.162, 6.441], [7.219, 9.412, 6.97], [8.988, 1.961, 8.041], [5.094, 3.056, 15.589], [9.057, 1.793, 12.883], [2.459, 2.173, 5.391], [8.832, 9.543, 7.071], [6.046, 5.54, 11.511], [1.523, 8.68, 12.612], [9.76, 9.95, 12.172], [2.454, 10.267, 14.537], [9.32, 8.074, 6.675], [2.61, 7.685, 8.76], [4.846, 8.746, 6.431], [6.202, 2.205, 7.691], [6.778, 5.261, 6.892], [5.993, 1.725, 15.925], [9.443, 6.507, 7.046], [0.232, 0.994, 10.066], [8.185, 4.356, 12.209], [1.699, 2.822, 7.882], [9.465, 6.393, 8.678], [7.808, 2.2, 5.64], [0.034, 8.576, 12.037], [5.447, 7.966, 11.357], [3.26, 8.761, 6.208], [0.032, 7.991, 10.514], [5.09, 1.649, 5.375], [9.194, 1.832, 6.416], [2.852, 1.699, 10.021], [2.8, 9.507, 13.121], [9.324, 9.931, 8.57], [7.976, 7.182, 10.688], [3.969, 6.852, 9.074], [2.619, 8.9, 7.686], [6.53, 4.688, 8.392], [3.251, 0.173, 12.101], [6.646, 4.032, 11.698], [3.077, 2.262, 8.518], [6.088, 8.315, 7.338], [6.265, 6.781, 6.847], [9.473, 6.776, 10.216], [3.1, 2.874, 12.33], [3.602, 1.123, 5.86], [5.881, 3.422, 13.021], [8.343, 5.433, 6.547], [1.749, 6.509, 8.048], [5.19, 0.593, 15.044], [9.717, 8.992, 15.217], [5.746, 3.326, 8.769], [9.338, 0.916, 9.253], [4.68, 8.039, 9.945], [5.972, 8.356, 8.97], [3.092, 10.142, 5.358], [4.138, 3.494, 8.618], [3.878, 4.86, 14.051], [0.116, 7.819, 21.619], [0.165, 9.57, 23.574], [4.684, 6.765, 15.848], [1.531, 9.568, 22.099], [6.722, 6.02, 20.08], [10.026, 3.826, 17.456], [6.78, 2.561, 22.117], [0.531, 7.558, 19.377], [5.368, 0.816, 21.629], [5.852, 8.167, 16.528], [4.017, 9.988, 19.485], [9.372, 4.312, 23.209], [0.954, 9.125, 16.959], [8.224, 9.566, 23.639], [10.036, 3.981, 19.498], [1.922, 2.925, 15.023], [7.891, 4.311, 21.83], [9.348, 5.974, 19.546], [6.78, 6.062, 22.117], [2.966, 9.566, 23.633], [8.226, 6.066, 23.639], [1.531, 2.567, 22.096], [7.547, 6.846, 17.117], [4.287, 7.755, 19.677], [2.261, 4.118, 17.513], [7.144, 8.787, 15.233], [6.783, 9.563, 22.113], [1.173, 9.543, 19.963], [5.877, 8.091, 18.573], [5.41, 2.562, 23.59], [5.364, 4.311, 21.631], [1.53, 6.068, 22.099], [2.646, 7.819, 21.815], [4.269, 5.729, 19.376], [7.894, 7.813, 21.826], [9.37, 7.814, 23.209], [5.906, 4.26, 19.37], [7.093, 4.271, 17.813], [5.366, 7.807, 21.63], [8.224, 2.561, 23.642], [9.372, 0.815, 23.208], [5.41, 6.06, 23.59], [2.278, 9.992, 18.326], [0.114, 4.317, 21.617], [5.456, 0.978, 19.399], [8.609, 0.072, 17.649], [10.18, 1.476, 15.575], [0.167, 2.568, 23.574], [2.782, 4.285, 19.332], [6.636, 2.525, 20.071], [4.113, 4.316, 23.211], [5.409, 9.564, 23.58], [1.156, 2.644, 16.817], [4.29, 2.928, 19.274], [2.648, 0.816, 21.813], [9.263, 8.683, 19.366], [4.113, 7.815, 23.211], [2.57, 7.913, 18.707], [7.026, 10.188, 19.888], [8.999, 0.35, 19.614], [2.644, 4.32, 21.815], [0.166, 6.066, 23.575], [7.894, 7.248, 19.022], [0.119, 0.821, 21.617], [4.114, 0.814, 23.21], [9.122, 2.3, 19.725], [1.32, 2.983, 19.884], [7.897, 0.814, 21.822], [8.164, 4.975, 16.272], [2.967, 2.567, 23.626], [2.967, 6.069, 23.63], [0.552, 0.867, 17.981], [9.738, 7.444, 12.971], [3.646, 0.159, 15.731], [3.831, 8.298, 13.571], [9.709, 5.247, 12.849], [5.891, 1.267, 17.474], [0.96, 1.52, 12.227], [8.992, 2.27, 14.499], [10.016, 10.431, 16.615], [1.874, 6.892, 15.172], [8.431, 7.926, 14.346], [9.225, 3.992, 14.693], [2.332, 3.76, 13.598], [7.498, 1.959, 15.398], [6.61, 5.034, 15.017], [1.477, 5.854, 20.012], [0.353, 7.549, 15.97], [2.82, 1.101, 16.981], [0.124, 6.796, 17.518], [4.077, 9.291, 16.749], [0.986, 4.796, 13.181], [3.52, 6.779, 14.536], [10.082, 5.564, 11.113], [9.241, 6.493, 15.157]]}, "structure_after_r2SCAN": {"cell_angstrom": [10.5, 10.5, 29.0], "elements": "O Si Si O O Si Si O O Si O O O O O O Si Si O O O O O Si O O O O O Si O O Si Si Si O O O O O Si O Si O O Si O Si O O O O O O Si Si Si O Si O Si O O O O O Si Si Si O O O O O O O Hf O O Hf Hf O Hf O Hf O O Hf O O O Hf O O Hf O Hf O O Hf O O O O Hf O O O Hf Hf O O O Hf O Hf O Hf O O O Hf O Hf O Hf O O O Hf O O Hf O O Hf O Hf O O O Hf O O O O Ge O Ti O O Ge Ti O Ge O Ge O O O Ti O O O O Ti O O", "tags": "011101101001001000001100111100000101100011010011010001100011010011011000122121121211212112122221111211222212211222212111211221121211122122112122111111111111111111111111", "positions_angstrom": [[3.617, 1.126, 7.491], [2.426, 1.486, 11.561], [9.898, 1.012, 11.599], [8.48, 1.137, 10.591], [2.63, 7.328, 5.665], [6.647, 6.878, 11.657], [5.339, 3.98, 14.377], [6.095, 4.151, 5.902], [7.135, 7.036, 13.178], [1.507, 3.139, 6.287], [9.418, 0.23, 6.118], [3.115, 8.677, 10.092], [2.141, 4.634, 6.048], [0.182, 6.115, 6.11], [6.221, 3.094, 10.341], [10.441, 2.784, 5.955], [6.279, 2.517, 6.092], [1.749, 6.162, 6.441], [7.219, 9.412, 6.97], [8.988, 1.961, 8.041], [5.01, 2.885, 15.528], [9.019, 1.777, 12.833], [2.459, 2.173, 5.391], [8.832, 9.543, 7.071], [5.943, 5.432, 11.475], [1.484, 8.538, 12.539], [9.779, 9.953, 12.181], [2.316, 10.089, 14.503], [9.32, 8.074, 6.675], [2.61, 7.685, 8.76], [4.846, 8.746, 6.431], [6.202, 2.205, 7.691], [6.778, 5.261, 6.892], [5.888, 1.533, 15.814], [9.443, 6.507, 7.046], [0.232, 0.973, 10.058], [8.115, 4.297, 12.203], [1.699, 2.822, 7.882], [9.465, 6.393, 8.678], [7.808, 2.2, 5.64], [-0.023, 8.548, 12.001], [5.42, 7.897, 11.349], [3.26, 8.761, 6.208], [-0.064, 7.978, 10.486], [5.09, 1.649, 5.375], [9.194, 1.832, 6.416], [2.853, 1.672, 10.01], [2.728, 9.396, 13.068], [9.324, 9.931, 8.57], [7.901, 7.066, 10.653], [3.969, 6.852, 9.074], [2.619, 8.9, 7.686], [6.53, 4.688, 8.392], [3.161, 0.106, 12.097], [6.585, 3.947, 11.683], [3.077, 2.262, 8.518], [6.088, 8.315, 7.338], [6.265, 6.781, 6.847], [9.421, 6.73, 10.215], [3.088, 2.806, 12.322], [3.602, 1.123, 5.86], [5.83, 3.305, 12.992], [8.343, 5.433, 6.547], [1.749, 6.509, 8.048], [5.05, 0.429, 14.931], [9.627, 8.818, 15.171], [5.746, 3.326, 8.769], [9.339, 0.911, 9.238], [4.675, 8.039, 9.935], [5.972, 8.356, 8.97], [3.092, 10.142, 5.358], [4.138, 3.494, 8.618], [3.803, 4.733, 14.035], [-0.053, 7.57, 21.498], [-0.004, 9.321, 23.452], [4.641, 6.646, 15.755], [1.362, 9.319, 21.977], [6.561, 5.778, 19.975], [9.922, 3.584, 17.393], [6.611, 2.312, 21.996], [0.389, 7.311, 19.205], [5.199, 0.567, 21.507], [5.776, 8.058, 16.435], [3.876, 9.739, 19.405], [9.202, 4.063, 23.088], [0.785, 8.868, 16.95], [8.055, 9.317, 23.518], [9.853, 3.747, 19.391], [1.822, 2.743, 14.964], [7.722, 4.062, 21.709], [9.179, 5.754, 19.397], [6.611, 5.813, 21.996], [2.797, 9.317, 23.512], [8.056, 5.816, 23.518], [1.362, 2.318, 21.975], [7.484, 6.747, 17.014], [4.131, 7.51, 19.566], [2.148, 3.92, 17.404], [7.051, 8.675, 15.112], [6.614, 9.314, 21.991], [1.036, 9.285, 19.865], [5.724, 7.852, 18.476], [5.241, 2.312, 23.468], [5.195, 4.062, 21.509], [1.36, 5.819, 21.977], [2.477, 7.569, 21.693], [4.12, 5.488, 19.27], [7.725, 7.564, 21.704], [9.201, 7.565, 23.087], [5.755, 4.03, 19.248], [7.019, 4.111, 17.757], [5.196, 7.558, 21.509], [8.055, 2.312, 23.521], [9.203, 0.566, 23.086], [5.241, 5.811, 23.468], [2.143, 9.758, 18.243], [-0.055, 4.068, 21.496], [5.305, 0.742, 19.271], [8.455, -0.152, 17.529], [10.08, 1.286, 15.516], [-0.002, 2.318, 23.453], [2.637, 4.05, 19.22], [6.466, 2.292, 19.955], [3.944, 4.066, 23.09], [5.24, 9.315, 23.459], [1.051, 2.426, 16.746], [4.136, 2.681, 19.153], [2.479, 0.567, 21.691], [9.131, 8.454, 19.252], [3.944, 7.565, 23.09], [2.434, 7.671, 18.581], [6.885, 9.958, 19.749], [8.887, 0.116, 19.482], [2.475, 4.071, 21.694], [-0.003, 5.816, 23.454], [7.725, 7.055, 18.953], [-0.05, 0.572, 21.496], [3.945, 0.565, 23.088], [8.94, 2.061, 19.622], [1.158, 2.752, 19.757], [7.728, 0.565, 21.701], [8.093, 4.852, 16.222], [2.798, 2.318, 23.504], [2.798, 5.82, 23.509], [0.405, 0.623, 17.937], [9.644, 7.434, 12.909], [3.53, 0.002, 15.665], [3.785, 8.202, 13.509], [9.622, 5.179, 12.839], [5.769, 1.044, 17.356], [0.928, 1.553, 12.211], [8.9, 2.131, 14.469], [9.889, 10.223, 16.533], [1.827, 6.792, 15.099], [8.341, 7.804, 14.25], [9.133, 3.836, 14.719], [2.233, 3.633, 13.571], [7.393, 1.713, 15.286], [6.521, 4.878, 15.012], [1.316, 5.619, 19.896], [0.258, 7.339, 15.865], [2.684, 0.9, 16.934], [0.003, 6.488, 17.361], [3.978, 9.133, 16.679], [0.897, 4.699, 13.205], [3.469, 6.668, 14.448], [10.044, 5.531, 11.128], [9.157, 6.325, 14.994]]}, "run_times": ["melt and quench of 2 cells with the learned potential PET-MAD, 64 runs (168 atoms): 2,103 to 5,665 s each on 4 vCPUs (AMD EPYC, Intel Xeon).", "r²SCAN relaxation, 126 runs (168 atoms): 106 to 608 s each on 16 vCPUs (AMD EPYC, Intel Xeon).", "HSE06 single point, 4 runs (168 atoms): 455 to 755 s each on 16 vCPUs (AMD EPYC)."]}